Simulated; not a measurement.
{"formula": "MgRuSn", "space_group": "I4mm", "property": "relaxed structure and formation energy", "method": {"name": "r²SCAN", "program": "dft", "known_error": "On alloys and other crystals with few anions or none in our tests, it missed measured formation enthalpies by 0.05 eV per atom and volumes by 1.5% on average. Its competing phases and elements may have used any of our builds. Put on one zero, their energies agreed within 0.13 meV per atom in nine of ten, but about one magnetic run in fifty ended in another state."}, "notes": ["A learned potential took the relaxation's first steps, and DFT finished it. No distortion of lower symmetry was looked for, except any that an order of spins or orbitals brings, so the crystal may be unstable against one.", "The hull is built from a list of measured and predicted phases of these elements, in the same method. Most of those were relaxed by a learned potential and then loosely by DFT, which in a few left the potential's cell as it was.", "In our tests the cohesive energies of 22 transition metals missed by 0.4 eV per atom on average, and a compound carries its elements' errors in proportion.", "The formation energy is relative to hcp Mg, hcp Ru and grey Sn.", "r²SCAN puts grey tin, the reference for Sn, about 0.1 eV per atom too far below white tin, the metal (against the real difference in Mehl et al., arXiv:2010.07168). So a metal's formation energy can be about 0.1 eV too high for each Sn atom, as our fit to measured intermetallics also finds, with a wide scatter. That changes its energy above the hull only where elemental Sn is a competing phase."], "structure": {"cell": {"a": 3.346, "c": 9.168}, "sites": [["Mg", "2a", 0, 0, 0], ["Ru", "2a", 0, 0, 0.3424], ["Sn", "2a", 0, 0, 0.6883]], "relaxed_in": "r²SCAN", "before_relaxation": {"source": "a calculated one from the Open Quantum Materials Database", "space_group": "I4mm", "cell": {"a": 3.368, "c": 9.262}, "sites": [["Mg", "2a", 0, 0, 0], ["Ru", "2a", 0, 0, 0.3429], ["Sn", "2a", 0, 0, 0.6891]]}}, "values": {"formation_energy_eV_per_atom": -0.198, "energy_above_hull_meV_per_atom": 18, "cohesive_energy_eV_per_atom": 3.95, "band_gap_eV": 0.0, "states_at_fermi_level_per_eV_per_atom": null, "unenhanced_sommerfeld_coefficient_mJ_per_K2_per_mol_of_atoms": null, "density_g_per_cm3": 7.9, "volume_Å3_per_atom": 17.1, "magnetic_order": "none", "formation_energy_with_spin_orbit_eV_per_atom": -0.196, "band_gap_with_spin_orbit_eV": 0.0, "states_at_fermi_level_with_spin_orbit_per_eV_per_atom": null, "dimensions_of_bonding": 3, "is_polar": true, "nearest_neighbours_Å": {"Ru–Sn": 2.76, "Mg–Ru": 2.77}, "neighbours": {"Mg": "5 Ru (4 at 2.77 and 1 at 3.14 Å), 5 Sn (1 at 2.86 and 4 at 2.93 Å) and 4 Mg at 3.35 Å", "Ru": "5 Sn (4 at 2.76 and 1 at 3.17 Å) and 5 Mg (4 at 2.77 and 1 at 3.14 Å)", "Sn": "5 Ru (4 at 2.76 and 1 at 3.17 Å) and 5 Mg (1 at 2.86 and 4 at 2.93 Å)"}, "shortest_distances_of_other_pairs_Å": {"Ru–Ru": 3.35, "Sn–Sn": 3.35}, "lowest_mixture_of_other_formulas": [{"formula": "MgRu4Sn3", "space_group": "R-3m", "share_of_atoms": 0.606, "formation_energy_eV_per_atom": -0.169, "structure_is_from": "our own calculations"}, {"formula": "Mg2Sn", "space_group": "Fm-3m", "share_of_atoms": 0.318, "formation_energy_eV_per_atom": -0.26, "structure_is_from": "the Materials Project"}, {"formula": "Mg3Ru2", "space_group": "P4_132", "share_of_atoms": 0.076, "formation_energy_eV_per_atom": -0.138, "structure_is_from": "the Materials Project"}], "energy_above_that_mixture_meV_per_atom": -2}, "notes_on_the_results": {"notes": ["The values with spin–orbit coupling rest on a further run, with no atom moved. All the others leave it out. The states vary steeply with energy near the Fermi level, so their average can be far from the density at that level itself.", "The crystal lies 18 meV per atom above another structure of this formula, one from OQMD in space group P4/nmm. That structure has a formation energy of −0.215 eV per atom and 19.9 Å³ per atom, and is listed with 6 atoms in its primitive cell. On its own mesh of k-points, that structure's gap is zero in r²SCAN.", "No lower state came from starting with parallel spins.", "It has no gap, as the valence and conduction bands overlap, by at least 0.21 eV.", "With spin–orbit coupling it has no gap, as the valence and conduction bands overlap by at least 0.34 eV. Without it there is none, as they overlap by at least 0.21 eV. The two overlaps come from different k-points, so a change in them needn't all be the coupling's.", "No value is given for the states at the Fermi level or the Sommerfeld coefficient, since the states vary too steeply with energy there for an average to describe them."]}, "run_times": {"relaxation_and_ground_state": ["The learned potential PET-MAD, first guess at the structure, which DFT may not use (3 atoms): 10 s on 4 vCPUs (Intel Xeon).", "r²SCAN single point, 4 runs (3 atoms): from 5 s (800 k-points, light settings) to 8 s (800 k-points, spin-polarised, light settings) on 4 vCPUs (AMD EPYC), summing to 27 s.", "r²SCAN relaxation (3 atoms, 800 k-points, 6 steps): 12 s on 4 vCPUs (AMD EPYC).", "r²SCAN relaxation (3 atoms, 4,000 k-points, 4 steps): 12 s on 16 vCPUs (AMD EPYC).", "r²SCAN single point with band energies, 4 runs (3 atoms, 864 k-points): from 6 s (bands at 10 k-points) to 20 s (bands at 1,185 k-points) on 4 vCPUs (AMD EPYC), summing to 44 s.", "r²SCAN single point with density of states (3 atoms, 3,087 k-points): 13 s on 4 vCPUs (AMD EPYC).", "r²SCAN+SOC single point with density of states (3 atoms, 3,087 k-points): 15 s on 16 vCPUs (AMD EPYC).", "r²SCAN+SOC single point with band energies (3 atoms, 3,087 k-points, bands at 11 k-points): 8 s on 16 vCPUs (Intel Xeon).", "Together these used 16 vCPU-minutes."]}}